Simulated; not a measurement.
{"molecule": "IrCl3(OH)", "what": "The cross section and rate for the ionisation of trichloro(hydroxo)iridium by electrons, with its polarisability, in the gas", "formula": "HCl3IrO", "ligands": {"OH": "hydroxo"}, "about": "Each species is calculated as one molecule in vacuum, in its lowest form found. Molecules are chosen to fill series, and some have never been made.", "series": ["The ions of MCl3(OH), in the gas", "The ions of IrCl3X, in the gas", "The ions of IrClₙ(OH), in the gas"], "method": {"structure": "The lowest form found of the neutral, a quartet, from starts that the learned potential OrbMol-v2 proposed. It was relaxed in ωB97X-D3(BJ), in PySCF.", "cross_section": "The binary-encounter-Bethe (BEB) model of Kim and Rudd (Phys. Rev. A 50, 3954), a formula with no fitted constant, on the binding and kinetic energies of Hartree–Fock orbitals from PySCF 2.15.1. Those are in def2-TZVP. The level with the largest share (84%) of the orbital that ωB97X-D3(BJ)'s ion lacks is moved to ωB97M-V's vertical ionisation energy, as is any that lies above that, and the others keep Hartree–Fock's energies, which are often too deep. The rates depend strongly on those levels, so they're rougher than the peak. It's the total over all the ions that a collision gives, but leaves out excitation followed by autoionisation. Orbitals of like energies are listed together. Atoms beyond Ne have that basis uncontracted, and SBKJC core potentials, after Huo and Kim (Chem. Phys. Lett. 319, 576). Ionisation from those cores is left out.", "on_G₀W₀'s_levels": "The same sum, on ωB97X-D3(BJ)'s orbitals in that basis, with their binding energies from PySCF's G₀W₀ (density-fitted, by analytic continuation), and with no level moved. Each estimates a band of the photoelectron spectrum, without spin–orbit coupling, though beyond about 20 eV a real band often breaks up into satellites. Levels that DFT puts deeper than 40 eV only keep DFT's energies, and are marked so. A level's make-up is Löwdin's, in the free atoms' orbitals. Each spin has levels of its own, which only roughly stand for the ion's multiplets.", "dipole_and_polarisability": "ωB97M-V without its VV10 term, in PySCF, with all electrons in x2c-TZVPPall and diffuse functions. The polarisability is the electronic part alone, from the dipole in small static fields."}, "checks_against_measurements": ["On 1 measured peak cross section of a transition metal's compound, BEB on Hartree–Fock's levels is off by 0.30 Å² (2.0%), but that is too few to judge. BEB on G₀W₀'s levels is off by 9.7%.", "The rates, and the cross sections away from the peak, aren't checked.", "On 23 measured first photoelectron bands of transition metals' compounds (mostly closed shells), G₀W₀ is off by a mean of 0.25 eV (2.6%) and at most 0.7 eV, which passes the limit of 5% that was set beforehand. Their deeper levels aren't checked.", "On 16 measured polarisabilities (of hydrides, halides, three metallocenes and OsO4), ωB97M-V is off by a mean of 0.31 Å³ (3.6%), which passes the limit of 6% that was set beforehand, as do its trends. It had no case like this one, so this counts as unchecked."], "doubts": ["Some of these results are doubtful; see the notes after them."], "vertical_ionisation_energy_eV": {"ωB97M-V": 10.63, "PBE0-D3(BJ)": 10.31, "r²SCAN-D4": 9.99, "B2GP-PLYP-D3(BJ)": 10.75, "CCSD(T)": 10.4}, "Hartree–Fock_orbitals_[binding_eV,kinetic_eV,electrons]": [[12.0, 26.6, 1], [12.3, 29.8, 1], [12.6, 26.9, 1], [12.8, 31.1, 2], [12.9, 34.0, 2, "moved to the ionisation energy"], [13.2, 33.2, 1], [13.4, 37.2, 1], [13.5, 22.9, 1], [13.8, 42.2, 1], [13.9, 25.0, 1], [13.9, 29.8, 2], [14.5, 45.7, 1], [14.7, 31.0, 2], [15.0, 45.1, 1], [15.1, 28.8, 1], [15.3, 53.0, 1], [17.1, 55.2, 1], [17.2, 46.6, 1], [17.5, 34.7, 1], [18.6, 41.0, 1], [19.1, 57.0, 1], [19.6, 56.2, 2], [20.1, 49.9, 1], [21.3, 51.3, 1], [30.0, 16.3, 4], [30.7, 15.7, 2], [36.6, 72.4, 1], [37.4, 74.1, 1], [69.2, 61.3, 3], [75.0, 60.6, 3], [117.9, 46.5, 1], [122.1, 45.8, 1], [560.8, 794.5, 2]], "BEB_cross_section_Å²": {"12 eV": 0.153, "15 eV": 1.33, "20 eV": 4.58, "30 eV": 9.41, "50 eV": 13.6, "70 eV": 14.7, "100 eV": 14.5, "200 eV": 11.7, "500 eV": 6.99, "1000 eV": 4.26}, "its_peak": {"eV": 79, "Å²": 14.7}, "BEB_rate_coefficient_for_Maxwellian_electrons_m³_per_s": {"kT = 2 eV": {"value": 1.9e-16, "with_the_methods'_highest_and_lowest_ionisation_energies": [1.9e-16, 2.3e-16]}, "kT = 3 eV": {"value": 2e-15, "with_the_methods'_highest_and_lowest_ionisation_energies": [2e-15, 2.2e-15]}, "kT = 5 eV": {"value": 1.6e-14, "with_the_methods'_highest_and_lowest_ionisation_energies": [1.6e-14, 1.7e-14]}, "kT = 10 eV": {"value": 9.2e-14, "with_the_methods'_highest_and_lowest_ionisation_energies": [9.2e-14, 9.5e-14]}}, "on_G₀W₀'s_levels": {"G₀W₀_levels_[binding_eV,kinetic_eV,electrons,make-up]": [[10.7, 53.5, 1, "46% Cl 3p, 32% Ir 5d"], [11.0, 27.2, 1, "98% Cl 3p"], [11.0, 42.0, 2, "70% Cl 3p, 28% Ir 5d"], [11.0, 47.6, 1, "53% Ir 5d, 22% Cl 3p"], [11.3, 31.8, 1, "80% Cl 3p"], [11.6, 28.5, 1, "96% Cl 3p"], [11.6, 33.6, 1, "71% Cl 3p"], [11.9, 45.5, 1, "59% Ir 5d, 24% Cl 3p"], [12.1, 37.9, 1, "68% Cl 3p, 22% O 2p"], [12.3, 25.4, 1, "84% Cl 3p"], [12.4, 34.8, 2, "76% Cl 3p"], [12.9, 33.0, 1, "82% Cl 3p"], [13.0, 29.2, 1, "67% Cl 3p, 33% Ir 5d"], [13.2, 34.6, 1, "66% Cl 3p, 28% O 2p"], [13.2, 45.1, 1, "41% O 2p, 37% Ir 5d"], [13.4, 32.0, 2, "78% Cl 3p"], [13.8, 31.7, 1, "71% Cl 3p"], [14.5, 44.8, 1, "43% Cl 3p, 25% O 2p"], [14.6, 45.9, 1, "72% Ir 5d, 28% Cl 3p"], [15.0, 53.5, 1, "61% Ir 5d, 31% O 2p"], [15.1, 42.0, 1, "34% Cl 3p, 32% O 2p"], [15.5, 33.6, 1, "56% Cl 3p, 30% Ir 5d"], [16.0, 34.5, 1, "53% Cl 3p, 30% Ir 5d"], [16.2, 48.1, 1, "54% Ir 5d, 21% Cl 3p"], [17.9, 50.8, 1, "59% O 2p"], [18.4, 50.6, 1, "54% O 2p, 23% Ir 5d"], [25.2, 16.4, 4, "94% Cl 3s"], [25.8, 16.0, 2, "82% Cl 3s"], [31.1, 73.5, 1, "74% O 2s"], [31.8, 74.7, 1, "75% O 2s"], [62.5, 61.2, 3, "99% Ir 5p", "DFT's"], [64.5, 60.9, 3, "99% Ir 5p", "DFT's"], [106.9, 47.0, 2, "99% Ir 5s", "DFT's"], [524.6, 793.9, 2, "100% O 1s", "DFT's"]], "BEB_cross_section_Å²": {"12 eV": 0.311, "15 eV": 2.41, "20 eV": 6.58, "30 eV": 12.2, "50 eV": 16.8, "70 eV": 17.7, "100 eV": 17.3, "200 eV": 13.8, "500 eV": 8.11, "1000 eV": 4.92}, "its_peak": {"eV": 74, "Å²": 17.7}, "BEB_rate_coefficient_for_Maxwellian_electrons_m³_per_s": {"kT = 2 eV": 3.3e-16, "kT = 3 eV": 3.1e-15, "kT = 5 eV": 2.2e-14, "kT = 10 eV": 1.2e-13}, "agreement": "Its first level, at 10.72 eV, is within 1% of ωB97M-V's vertical ionisation energy without its spin–orbit shift. Its peak is 20% above that on Hartree–Fock's levels, and its rate at kT = 3 eV is 57% above theirs."}, "in_ωB97M-V": {"dipole_moment_D": 1.13, "mean_polarisability_Å³": 15.0}, "atoms_in_ωB97X-D3(BJ)_Å": "Ir 0.000 0.000 0.000; Cl -0.275 -2.154 0.430; Cl -2.093 0.147 -0.775; Cl 2.076 0.035 0.726; O 0.164 1.837 -0.392; H -0.632 2.228 -0.777", "notes_on_the_results": {"doubts": ["In ωB97M-V, IrCl3(OH)⁺ at the neutral's structure is a mixture of spins (⟨S²⟩ is 2.31, against 2.00 for a pure triplet), and no energy is corrected for that."]}, "run_times": ["ωB97X-D3(BJ) relaxations of a neutral species, with its vibrations, and its single points in four functionals and with spin–orbit coupling, and its ions at that structure, its Hartree–Fock orbitals and its dipole in small fields, in PySCF (6 atoms): 2,392 s on 8 vCPUs (AMD EPYC).", "ωB97X-D3(BJ) single points of a neutral and its cation, with the neutral's Hartree–Fock orbitals and G0W0 levels, in PySCF (6 atoms): 132 s on 4 vCPUs (Intel Xeon)."]}